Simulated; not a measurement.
{"molecule": "MnI3", "what": "The cross section and rate for the ionisation of manganese triiodide by electrons, with its polarisability, in the gas", "formula": "I3Mn", "about": "Each species is calculated as one molecule in vacuum, in its lowest form found. Molecules are chosen to fill series, and some have never been made.", "series": ["The ions of MI3, in the gas", "The ions of MnX3, in the gas", "The ions of MnIₙ, in the gas"], "method": {"structure": "The lowest form found of the neutral, a quintet, from starts that the learned potential OrbMol-v2 proposed. It was relaxed in ωB97X-D3(BJ), in PySCF.", "cross_section": "The binary-encounter-Bethe (BEB) model of Kim and Rudd (Phys. Rev. A 50, 3954), a formula with no fitted constant, on the binding and kinetic energies of Hartree–Fock orbitals from PySCF 2.15.1. Those are in def2-TZVP. The level with the largest share (90%) of the orbital that ωB97X-D3(BJ)'s ion lacks is moved to ωB97M-V's vertical ionisation energy, as is any that lies above that, and the others keep Hartree–Fock's energies, which are often too deep. The rates depend strongly on those levels, so they're rougher than the peak. It's the total over all the ions that a collision gives, but leaves out excitation followed by autoionisation. Orbitals of like energies are listed together. Atoms beyond Ne have that basis uncontracted, and SBKJC core potentials, after Huo and Kim (Chem. Phys. Lett. 319, 576). Ionisation from those cores is left out.", "on_G₀W₀'s_levels": "The same sum, on ωB97X-D3(BJ)'s orbitals in that basis, with their binding energies from PySCF's G₀W₀ (density-fitted, by analytic continuation), and with no level moved. Each estimates a band of the photoelectron spectrum, without spin–orbit coupling, though beyond about 20 eV a real band often breaks up into satellites. Levels that DFT puts deeper than 40 eV only keep DFT's energies, and are marked so. A level's make-up is Löwdin's, in the free atoms' orbitals. Each spin has levels of its own, which only roughly stand for the ion's multiplets.", "dipole_and_polarisability": "ωB97M-V without its VV10 term, in PySCF, with all electrons in x2c-TZVPPall and diffuse functions. The polarisability is the electronic part alone, from the dipole in small static fields."}, "checks_against_measurements": ["On 1 measured peak cross section of a transition metal's compound, BEB on Hartree–Fock's levels is off by 0.30 Å² (2.0%), but that is too few to judge. BEB on G₀W₀'s levels is off by 9.7%.", "The rates, and the cross sections away from the peak, aren't checked.", "On 23 measured first photoelectron bands of transition metals' compounds (mostly closed shells), G₀W₀ is off by a mean of 0.25 eV (2.6%) and at most 0.7 eV, which passes the limit of 5% that was set beforehand. Their deeper levels aren't checked.", "On 16 measured polarisabilities (of hydrides, halides, three metallocenes and OsO4), ωB97M-V is off by a mean of 0.31 Å³ (3.6%), which passes the limit of 6% that was set beforehand, as do its trends. It had no case like this one, so this counts as unchecked."], "doubts": ["Some of these results are doubtful; see the notes after them."], "vertical_ionisation_energy_eV": {"ωB97M-V": 9.23, "PBE0-D3(BJ)": 8.97, "r²SCAN-D4": 8.77, "B2GP-PLYP-D3(BJ)": 9.2, "CCSD(T)": 9.2}, "Hartree–Fock_orbitals_[binding_eV,kinetic_eV,electrons]": [[9.7, 19.6, 1, "moved to the ionisation energy"], [9.8, 15.6, 1], [9.9, 12.9, 2], [10.4, 15.6, 2], [10.4, 19.3, 1], [10.7, 13.9, 1], [11.1, 14.0, 1], [11.1, 16.6, 2], [11.5, 14.0, 1], [11.7, 16.1, 1], [11.8, 12.3, 1], [12.5, 12.8, 1], [13.0, 16.7, 1], [14.2, 13.5, 1], [18.7, 166.4, 5], [23.5, 16.4, 1], [23.6, 10.7, 1], [23.7, 14.0, 1], [24.9, 11.2, 2], [26.1, 9.8, 1], [62.1, 92.0, 3], [76.6, 94.6, 3], [101.1, 50.3, 1], [113.1, 51.1, 1]], "BEB_cross_section_Å²": {"10 eV": 0.107, "12 eV": 1.74, "15 eV": 5.33, "20 eV": 9.98, "30 eV": 15.1, "50 eV": 17.9, "70 eV": 17.7, "100 eV": 16.4, "200 eV": 12.2, "500 eV": 6.87, "1000 eV": 4.12}, "its_peak": {"eV": 56, "Å²": 18.0}, "BEB_rate_coefficient_for_Maxwellian_electrons_m³_per_s": {"kT = 2 eV": {"value": 8.7e-16, "with_the_methods'_highest_and_lowest_ionisation_energies": [8.7e-16, 9.1e-16]}, "kT = 3 eV": {"value": 6.5e-15, "with_the_methods'_highest_and_lowest_ionisation_energies": [6.5e-15, 6.7e-15]}, "kT = 5 eV": {"value": 3.7e-14, "with_the_methods'_highest_and_lowest_ionisation_energies": [3.7e-14, 3.7e-14]}, "kT = 10 eV": {"value": 1.6e-13, "with_the_methods'_highest_and_lowest_ionisation_energies": [1.6e-13, 1.6e-13]}}, "on_G₀W₀'s_levels": {"G₀W₀_levels_[binding_eV,kinetic_eV,electrons,make-up]": [[9.2, 31.4, 1, "94% I 5p"], [9.4, 15.4, 1, "99% I 5p"], [9.5, 22.0, 1, "97% I 5p"], [9.7, 15.5, 2, "94% I 5p"], [9.9, 18.8, 1, "98% I 5p"], [10.1, 32.7, 1, "86% I 5p"], [10.2, 14.7, 1, "98% I 5p"], [10.4, 21.8, 1, "94% I 5p"], [10.6, 18.7, 1, "91% I 5p"], [10.9, 20.1, 2, "93% I 5p"], [11.0, 15.8, 1, "94% I 5p"], [11.1, 13.1, 1, "97% I 5p"], [11.7, 13.1, 1, "90% I 5p"], [12.1, 40.5, 1, "65% I 5p"], [12.9, 14.7, 1, "87% I 5p"], [13.6, 136.3, 2, "82% Mn 3d"], [13.6, 162.2, 3, "95% Mn 3d"], [20.4, 11.4, 2, "94% I 5s"], [20.8, 12.6, 1, "96% I 5s"], [21.3, 11.8, 1, "98% I 5s"], [21.8, 10.2, 1, "89% I 5s"], [22.3, 10.0, 1, "91% I 5s"], [57.0, 92.0, 3, "100% Mn 3p", "DFT's"], [63.4, 94.1, 3, "100% Mn 3p", "DFT's"], [89.9, 50.2, 1, "99% Mn 3s", "DFT's"], [95.9, 50.9, 1, "99% Mn 3s", "DFT's"]], "BEB_cross_section_Å²": {"10 eV": 0.249, "12 eV": 2.27, "15 eV": 6.04, "20 eV": 10.8, "30 eV": 16.4, "50 eV": 19.5, "70 eV": 19.3, "100 eV": 17.9, "200 eV": 13.4, "500 eV": 7.65, "1000 eV": 4.59}, "its_peak": {"eV": 56, "Å²": 19.6}, "BEB_rate_coefficient_for_Maxwellian_electrons_m³_per_s": {"kT = 2 eV": 1.1e-15, "kT = 3 eV": 7.5e-15, "kT = 5 eV": 4.1e-14, "kT = 10 eV": 1.8e-13}, "agreement": "Its first level, at 9.20 eV, is within 1% of ωB97M-V's vertical ionisation energy. Its peak is 9% above that on Hartree–Fock's levels, and its rate at kT = 3 eV is 16% above theirs."}, "in_ωB97M-V": {"dipole_moment_D": 2.15, "mean_polarisability_Å³": 22.0}, "atoms_in_ωB97X-D3(BJ)_Å": "Mn 0.000 0.000 0.000; I 1.230 -0.723 -2.190; I 0.729 2.254 -1.104; I -1.193 -0.933 2.002", "notes_on_the_results": {"doubts": ["In ωB97M-V, MnI3 is a mixture of spins (⟨S²⟩ is 6.90, against 6.00 for a pure quintet), and no energy is corrected for that.", "In ωB97M-V, MnI3⁺ at the neutral's structure is a mixture of spins (⟨S²⟩ is 5.45, against 3.75 for a pure quartet), and no energy is corrected for that.", "The run of MnI3⁺ at the neutral's structure with spin–orbit coupling didn't converge in its own spin, so its values lack that shift."]}, "run_times": ["ωB97X-D3(BJ) relaxations of a neutral species, with its vibrations, and its single points in four functionals and with spin–orbit coupling, and its ions at that structure, its Hartree–Fock orbitals and its dipole in small fields, in PySCF (4 atoms): 2,061 s on 8 vCPUs (AMD EPYC).", "ωB97X-D3(BJ) single points of a neutral and its cation, with the neutral's Hartree–Fock orbitals and G0W0 levels, in PySCF (4 atoms): 202 s on 8 vCPUs (AMD EPYC)."]}